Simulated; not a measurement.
{"formula": "Mg13Ga3", "space_group": "Amm2", "property": "Bader charges", "method": {"name": "r²SCAN, with Bader's analysis of the density", "program": "our DFT code", "known_error": "In our tests on over 100 crystals, our DFT code's and VASP's mean charges of an element differed by 0.01 e in the median, and by about 0.3 e at most, in perchlorates, where our DFT code's match a calculation with all the electrons."}, "notes": ["Sites are numbered by element in the order of the structure's list, and are given only where an element's atoms differ by 0.05 e or more.", "A Bader charge is not an oxidation state: in a salt it's usually smaller, and in an alloy it also counts how the atoms share the space.", "Our own script averages the atoms' charges, and gives any maximum of the density on a bond between two like atoms of a non-metal or metalloid to those atoms.", "Electrons between the atoms, as in an electride, count as an atom's unless the density has a maximum there."], "values": {"mean_charges_e": {"Mg": 0.7, "Ga": -3.02}, "charges_of_unlike_sites_e": {"Mg1": 0.14, "Mg2": -0.81, "Mg3": 0.8, "Mg4": 0.82, "Mg5": 0.44, "Mg6": 1.24, "Mg7": 0.98, "Ga1": -3.44, "Ga2": -2.81}, "mean_basin_volumes_Å3": {"Mg": 15.5, "Ga": 46.6}}, "structure": {"cell": {"a": 6.37, "b": 9.749, "c": 10.97}, "sites": [["Mg", "2a", 0, 0, 0], ["Mg", "2a", 0, 0, 0.4931], ["Mg", "2b", 0.5, 0, 0.0145], ["Mg", "4c", 0.2577, 0, 0.7638], ["Mg", "4d", 0, 0.2434, 0.3298], ["Mg", "4e", 0.5, 0.1937, 0.338], ["Mg", "8f", 0.2512, 0.2447, 0.5855], ["Ga", "2b", 0.5, 0, 0.5422], ["Ga", "4c", 0.2119, 0, 0.2298]], "relaxed_in": "r²SCAN", "starting_structure": "a calculated one from the Alexandria database"}, "ground_state": {"method": "r²SCAN", "program": "our DFT code", "energy_above_hull_meV_per_atom": 60, "magnetic_order": "none"}, "run_times": {"this_property": ["Our DFT code, r²SCAN single point with Bader charges (16 atoms, 250 k-points): 27 s on 16 vCPUs (AMD EPYC)."]}}